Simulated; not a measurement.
{"material": "amorphous Si₅₆Al₂₉B₁₅ oxynitride with 50% N", "family": "silicate glasses and oxynitrides", "design": {"base": "Si", "second": "B", "second_percent": 15, "third": "Al", "third_percent": 29, "fourth": null, "fourth_percent": 0, "nitrogen": 50}, "nominal_atomic_percent": {"Al": 11.96, "B": 6.19, "N": 29.37, "O": 29.37, "Si": 23.1}, "method": "One cell of this glass, which learned potentials quenched from the melt and DFT then relaxed. One cell's values scatter about the glass's. Springs kept the hot anions from pairing. So fast a quench leaves more disorder than a real glass has, and the composition may really crystallise or unmix. VASP then calculated the cells in r²SCAN+rVV10 at one k-point, without spin. A cell counts as relaxed if no force is over 0.15 eV/Å. A learned potential proposes how the ions follow a strain or a field, and directions in which it slides are pinned. That can leave one cell's modulus a fifth too high. The moduli are Voigt's averages, an upper bound. Neighbours are counted within 1.32 times the cation's usual distance to its three nearest anions, and their means are over the cations. The mean bond length averages each kind of bond's median. The formation energy is from the elements' crystals and molecules, whose runs had their own cutoff and k-meshes, with no correction. The electrons' responses are plain r²SCAN's. The spectrum is of independent electrons on a finer mesh, with the empty bands raised by HSE06's shift. Tauc's line is fitted where α is 30,000 to 200,000 per cm, and no gap is given where it ends well below the cells' lowest transitions. The index is at 633 nm, from ε∞ in a finite field, with that spectrum's dispersion.", "check_against_measurements": {"summary": "Against measurements on dense films and bulk glasses of oxides and oxynitrides, this method's mean error, and its root-mean-square error in a change, were: density 1% low and 5% (45 cases); Young's modulus 18% low and 21% (29 cases); index 1% high and 3% (34 cases); dielectric constant κ 3% low and 37% (76 cases); Tauc gap 13% low and 23% (31 cases, and 1 with no value). Over amorphous materials of all sorts, they were 1% high and 2% for 50 bond lengths, and 1% high and 13% for 53 coordination numbers. No formation energy or thermal conductivity was compared.", "properties": {"density": {"bar": "met", "least_change_taken_as_resolved": "12%"}, "Young's modulus": {"bar": "missed, with an error in a change of 21% (23% among films), against a bar of 11% and 64% for predicting no change", "least_change_taken_as_resolved": "26%"}, "refractive index": {"bar": "missed, with an error in a change of 4.1% among films, against a bar of 3.5% and 19% for predicting no change", "least_change_taken_as_resolved": "7%"}, "dielectric constant κ": {"bar": "missed, with an error in a change of 37% (45% among films), against a bar of 15% and 90% for predicting no change", "least_change_taken_as_resolved": "45%"}, "Tauc gap": {"bar": "missed, with an error in a change of 23%, against a bar of 9% and 39% for predicting no change", "least_change_taken_as_resolved": "26%"}, "mean bond length": {"bar": "missed, with an error in a change of 2.7% among films, against a bar of 2% and 22% for predicting no change", "least_change_taken_as_resolved": "4%"}, "mean coordination number": {"bar": "missed, with an error in a change of 13% (15% among films), against a bar of 10% and 69% for predicting no change", "least_change_taken_as_resolved": "17%"}}}, "atoms_in_the_cell": {"Al": 12, "B": 6, "N": 28, "O": 29, "Si": 22}, "density_g_per_cm3": 2.725, "youngs_modulus_gpa": 143.22, "mean_coordination": 3.95, "mean_bond_length_angstrom": 1.715, "formation_energy_ev_per_atom": -1.967, "bulk_modulus_gpa": 98.406, "shear_modulus_gpa": 56.949, "failures": [], "structure_from_the_learned_potential": {"cubic_cell_side_angstrom": 10.462, "positions_angstrom": {"Al": [[5.807, 0.421, 5.666], [1.881, 3.346, 0.267], [9.087, 8.058, 9.444], [6.78, 1.025, 2.548], [1.493, 8.572, 5.035], [8.614, 1.147, 7.385], [5.232, 5.751, 6.284], [5.188, 6.791, 2.998], [9.863, 2.34, 2.455], [6.773, 9.951, 8.428], [0.701, 4.34, 4.143], [2.403, 7.618, 7.274]], "B": [[2.761, 1.674, 8.843], [9.347, 5.311, 3.141], [7.527, 2.392, 4.381], [2.149, 7.862, 9.749], [7.57, 6.93, 2.23], [4.739, 8.013, 8.391]], "N": [[3.153, 9.209, 5.836], [8.699, 4.007, 0.008], [2.639, 4.214, 4.738], [2.056, 7.624, 0.678], [5.039, 9.441, 8.273], [5.97, 8.964, 5.471], [4.993, 3.89, 6.421], [1.814, 6.837, 5.632], [4.168, 1.489, 5.374], [3.485, 0.954, 9.956], [1.612, 0.705, 4.857], [6.929, 7.306, 3.42], [9.701, 2.084, 8.596], [7.015, 6.17, 5.914], [3.393, 3.06, 1.27], [4.388, 7.197, 7.223], [2.831, 0.804, 7.668], [10.187, 4.343, 2.443], [6.693, 1.24, 7.1], [4.414, 6.629, 4.747], [7.509, 3.361, 5.484], [2.247, 6.268, 2.847], [0.982, 5.046, 0.306], [9.482, 5.308, 4.584], [1.563, 8.961, 3.261], [8.76, 6.136, 2.111], [2.566, 8.789, 8.815], [2.003, 2.87, 8.974]], "O": [[5.862, 3.881, 0.226], [4.162, 8.098, 2.39], [8.492, 9.825, 7.589], [7.322, 8.262, 9.235], [6.71, 1.238, 4.36], [1.694, 6.72, 8.805], [5.135, 5.082, 2.469], [7.278, 0.378, 9.804], [8.053, 2.442, 3.099], [0.056, 2.719, 4.173], [2.756, 0.605, 2.167], [0.897, 2.693, 6.505], [0.444, 9.17, 6.311], [9.676, 6.454, 10.054], [7.566, 10.08, 1.952], [6.745, 7.136, 1.105], [0.387, 2.501, 0.699], [3.585, 5.416, 0.439], [9.396, 9.354, 0.075], [9.387, 1.088, 5.832], [4.922, 7.372, 9.609], [7.001, 5.791, 9.323], [5.296, 1.245, 1.747], [0.098, 0.736, 2.665], [8.641, 8.329, 5.393], [9.652, 7.595, 7.872], [0.151, 4.635, 8.124], [8.769, 1.499, 0.862], [7.039, 3.552, 8.275]], "Si": [[7.13, 4.249, 9.745], [0.479, 5.732, 9.235], [7.175, 7.76, 5.016], [3.816, 3.165, 5.432], [2.223, 5.969, 1.136], [8.043, 4.993, 5.339], [6.447, 7.128, 10.001], [6.421, 2.939, 6.904], [9.662, 5.163, 0.947], [4.48, 8.167, 5.714], [2.906, 0.463, 5.984], [2.553, 8.008, 2.322], [0.329, 1.664, 5.365], [4.568, 4.302, 1.171], [3.795, 1.402, 1.178], [1.517, 0.191, 3.143], [0.596, 3.027, 8.045], [9.442, 8.72, 6.741], [3.578, 10.149, 8.779], [9.484, 2.483, 10.229], [8.265, 10.397, 0.545], [2.787, 5.976, 4.534]]}}, "structure_relaxed_by_dft": {"cubic_cell_side_angstrom": 10.431, "positions_angstrom": {"Al": [[5.796, 0.41, 5.642], [1.888, 3.339, 0.251], [9.045, 8.033, 9.43], [6.79, 1.04, 2.541], [1.477, 8.547, 5.015], [8.588, 1.129, 7.373], [5.214, 5.727, 6.276], [5.184, 6.781, 2.966], [9.846, 2.352, 2.442], [6.738, 9.945, 8.419], [0.693, 4.318, 4.146], [2.38, 7.595, 7.235]], "B": [[2.759, 1.694, 8.802], [9.338, 5.32, 3.138], [7.528, 2.39, 4.383], [2.136, 7.849, 9.703], [7.54, 6.898, 2.248], [4.704, 7.986, 8.373]], "N": [[3.132, 9.167, 5.809], [8.669, 3.994, 0.005], [2.626, 4.197, 4.708], [2.054, 7.608, 0.659], [5.022, 9.409, 8.258], [5.954, 8.94, 5.459], [4.98, 3.866, 6.391], [1.8, 6.806, 5.595], [4.153, 1.468, 5.347], [3.486, 0.966, 9.923], [1.596, 0.681, 4.83], [6.915, 7.277, 3.435], [9.687, 2.064, 8.567], [6.999, 6.163, 5.928], [3.375, 3.049, 1.278], [4.364, 7.169, 7.204], [2.821, 0.808, 7.636], [10.166, 4.334, 2.432], [6.668, 1.229, 7.089], [4.409, 6.606, 4.727], [7.511, 3.352, 5.487], [2.256, 6.243, 2.815], [0.979, 5.037, 0.284], [9.464, 5.293, 4.583], [1.538, 8.921, 3.242], [8.741, 6.136, 2.104], [2.553, 8.772, 8.772], [2.02, 2.904, 8.918]], "O": [[5.835, 3.858, 0.215], [4.152, 8.097, 2.388], [8.457, 9.773, 7.578], [7.283, 8.266, 9.285], [6.697, 1.237, 4.349], [1.676, 6.708, 8.757], [5.109, 5.066, 2.462], [7.296, 0.417, 9.763], [8.042, 2.444, 3.09], [0.051, 2.701, 4.158], [2.76, 0.572, 2.153], [0.9, 2.681, 6.472], [0.466, 9.122, 6.337], [9.642, 6.444, 10.04], [7.541, 10.037, 1.946], [6.642, 7.063, 1.154], [0.399, 2.504, 0.685], [3.577, 5.389, 0.405], [9.4, 9.336, 0.07], [9.351, 1.061, 5.816], [4.878, 7.354, 9.598], [6.974, 5.794, 9.312], [5.296, 1.26, 1.753], [0.095, 0.739, 2.636], [8.636, 8.302, 5.374], [9.592, 7.535, 7.856], [0.124, 4.625, 8.082], [8.753, 1.502, 0.88], [7.024, 3.554, 8.25]], "Si": [[7.112, 4.245, 9.719], [0.461, 5.725, 9.191], [7.161, 7.737, 5.019], [3.806, 3.143, 5.392], [2.218, 5.952, 1.106], [8.042, 4.992, 5.366], [6.395, 7.113, 10.009], [6.407, 2.927, 6.885], [9.629, 5.153, 0.949], [4.466, 8.138, 5.691], [2.892, 0.449, 5.954], [2.543, 7.987, 2.3], [0.319, 1.645, 5.344], [4.551, 4.282, 1.165], [3.793, 1.396, 1.181], [1.504, 0.177, 3.118], [0.597, 3.023, 8.009], [9.419, 8.68, 6.732], [3.566, 10.132, 8.75], [9.457, 2.472, 10.195], [8.259, 10.37, 0.55], [2.786, 5.956, 4.501]]}}, "run_times": ["melt and quench on the learned potential PET-MAD-S 1.6 (with VASP's single points, to correct its pressure), 6 runs (97 to 102 atoms): 5,002 to 5,766 s each on 4 vCPUs (AMD EPYC).", "r²SCAN+rVV10 relaxation in VASP, 6 runs (97 to 102 atoms): 168 to 263 s each on 16 vCPUs (AMD EPYC, Intel Xeon).", "r²SCAN response to a field in VASP, 4 runs (99 to 102 atoms): 869 to 1,236 s each on 16 vCPUs (AMD EPYC).", "r²SCAN+rVV10 force constants in VASP, 4 runs (99 to 102 atoms): 405 to 731 s each on 16 vCPUs (AMD EPYC).", "r²SCAN+rVV10 elastic constants in VASP, 6 runs (97 to 102 atoms): 493 to 958 s each on 16 vCPUs (AMD EPYC).", "HSE06 levels in VASP, 4 runs (99 to 102 atoms): 78 to 123 s each on 16 vCPUs (AMD EPYC).", "r²SCAN optical spectrum in VASP, 4 runs (99 to 102 atoms): 383 to 590 s each on 16 vCPUs (AMD EPYC)."]}